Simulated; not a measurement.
{"formula": "SrGa4O7", "space_group": "C2/c", "property": "phonon spectrum", "method": {"name": "harmonic phonons by finite displacements in r²SCAN", "program": "The DFT code for the forces and phonopy 4.13 for the interpolation, with our own scripts for the force constants and sums", "known_error": "In our tests of r²SCAN on insulators without moments, the highest optical frequency at Γ, without any longitudinal shift, was typically 1.3% from the measured one (91 crystals) and the entropy at 298 K 1.2% (62), with nine in ten within about 6 and 4%, but one soft polar mode was 30% too low."}, "notes": ["The force constants are from frozen waves at 6 distinct wavevectors, on a superlattice that is at least 11 Å across.", "The LO–TO splitting is from Born charges and ε∞ found by perturbation theory with r²SCAN.", "The optical frequencies at Γ are without the shift of the longitudinal modes.", "The sums over the modes are given whether or not the crystal survives to each temperature, and leave out anharmonicity and thermal expansion.", "An instability between the calculated wavevectors could be missed, as could a weak one to a uniform strain.", "The Debye temperature is that of a Debye spectrum with the same mean frequency, and can lie far from the usual one, which rests on the sound waves.", "The dispersion's lines are in the reciprocal axes of the conventional cell, and run from Γ up to the wave that doubles the primitive cell. A point with * is interpolated, which is least sure for the lowest branches, and can make a real mode imaginary. At ζ = 0 the longitudinal modes have their shift for that direction.", "Wavevectors q are in the reciprocal axes of the conventional cell.", "The remaining notes are on the crystal's structure and ground state.", "The gap in r²SCAN is typically 20 to 30% too narrow, by our tests."], "values": {"has_imaginary_modes": false, "highest_frequency_cm-1": 854, "optical_frequencies_at_gamma_cm-1": [75, 81, 88, 90, 97, 112, 117, 117, 122, 132, 133, 135, 138, 143, 150, 157, 160, 182, 183, 184, 193, 197, 199, 201, 221, 236, 245, 245, 248, 267, 267, 275, 284, 287, 288, 298, 309, 312, 337, 364, 382, 445, 462, 482, 483, 484, 486, 496, 500, 513, 558, 574, 576, 623, 637, 647, 652, 652, 671, 682, 688, 734, 749, 752, 773, 809, 812, 825, 828], "highest_longitudinal_frequency_at_gamma_cm-1": 854, "frequencies_at_zone_boundary_cm-1": {"q = (1, 0, 0)": [21, 55, 58, 61, 80, 83, 99, 105, 112, 112, 116, 128, 133, 134, 137, 139, 148, 156, 162, 171, 171, 172, 173, 196, 197, 210, 215, 217, 241, 246, 253, 253, 254, 266, 275, 281, 292, 295, 300, 304, 315, 326, 363, 382, 469, 470, 478, 485, 489, 490, 492, 500, 516, 565, 575, 575, 622, 637, 650, 654, 659, 682, 686, 734, 739, 746, 756, 783, 808, 808, 813, 849], "q = (1/2, 1/2, 0)": [54, 54, 61, 67, 83, 90, 99, 102, 108, 111, 113, 118, 126, 128, 131, 139, 140, 158, 159, 166, 172, 172, 177, 193, 203, 215, 218, 225, 237, 238, 247, 249, 261, 266, 270, 284, 288, 296, 306, 312, 317, 338, 365, 381, 460, 463, 475, 488, 492, 494, 500, 502, 517, 561, 575, 576, 625, 632, 651, 652, 674, 680, 685, 692, 738, 739, 774, 785, 808, 813, 837, 840], "q = (1/2, 1/2, 1/2)": [68, 76, 82, 84, 91, 98, 100, 102, 111, 120, 125, 127, 141, 143, 144, 153, 161, 167, 168, 172, 172, 185, 196, 199, 206, 207, 211, 224, 226, 231, 241, 245, 253, 258, 278, 282, 287, 292, 302, 309, 332, 339, 344, 348, 451, 459, 462, 478, 484, 488, 511, 513, 545, 546, 603, 604, 621, 625, 646, 650, 663, 665, 721, 729, 742, 747, 765, 765, 811, 816, 819, 827], "q = (1, 0, 1/2)": [75, 75, 80, 80, 94, 94, 112, 112, 114, 114, 123, 123, 135, 135, 140, 140, 150, 150, 169, 169, 184, 184, 194, 194, 213, 213, 226, 226, 240, 240, 246, 246, 257, 257, 278, 278, 289, 289, 304, 304, 324, 324, 350, 350, 452, 452, 471, 471, 489, 489, 503, 503, 552, 552, 603, 603, 618, 618, 649, 649, 665, 665, 725, 725, 749, 749, 766, 766, 808, 808, 824, 824], "q = (0, 0, 1/2)": [80, 80, 81, 81, 99, 99, 105, 105, 118, 118, 125, 125, 133, 133, 152, 152, 156, 156, 159, 159, 184, 184, 195, 195, 208, 208, 217, 217, 230, 230, 247, 247, 259, 259, 280, 280, 288, 288, 303, 303, 336, 336, 346, 346, 458, 458, 471, 471, 494, 494, 502, 502, 545, 545, 603, 603, 629, 629, 647, 647, 661, 661, 726, 726, 750, 750, 764, 764, 811, 811, 821, 821]}, "dispersion_cm-1": {"(ζ, 0, 0)": {"ζ = 0": [0, 0, 0, 75, 81, 88, 94, 97, 116, 117, 118, 122, 132, 133, 135, 139, 143, 153, 157, 160, 183, 184, 193, 197, 199, 201, 219, 221, 236, 245, 245, 248, 267, 267, 275, 286, 287, 288, 298, 309, 315, 337, 364, 382, 462, 482, 483, 483, 484, 496, 497, 500, 513, 558, 574, 576, 623, 637, 652, 652, 671, 682, 688, 734, 737, 749, 752, 781, 809, 812, 825, 828], "ζ = 1/2*": [33, 35, 61, 72, 74, 84, 94, 102, 103, 112, 113, 119, 128, 137, 137, 143, 147, 148, 159, 168, 173, 188, 188, 193, 200, 211, 218, 221, 231, 235, 252, 254, 266, 268, 274, 280, 283, 293, 301, 307, 315, 332, 363, 382, 466, 477, 480, 484, 485, 493, 497, 499, 514, 561, 575, 576, 623, 637, 651, 653, 665, 682, 686, 734, 738, 747, 755, 782, 808, 812, 813, 842], "ζ = 1": [21, 55, 58, 61, 80, 83, 99, 105, 112, 112, 116, 128, 133, 134, 137, 139, 148, 156, 162, 171, 171, 172, 173, 196, 197, 210, 215, 217, 241, 246, 253, 253, 254, 266, 275, 281, 292, 295, 300, 304, 315, 326, 363, 382, 469, 470, 478, 485, 489, 490, 492, 500, 516, 565, 575, 575, 622, 637, 650, 654, 659, 682, 686, 734, 739, 746, 756, 783, 808, 808, 813, 849]}, "(0, ζ, 0)": {"ζ = 0": [0, 0, 0, 75, 81, 88, 90, 97, 112, 117, 117, 122, 132, 133, 138, 143, 148, 150, 157, 160, 182, 183, 186, 193, 197, 199, 201, 227, 236, 245, 248, 248, 267, 267, 279, 284, 288, 298, 298, 309, 312, 337, 372, 382, 445, 467, 482, 484, 486, 496, 500, 513, 519, 565, 574, 576, 623, 647, 650, 652, 654, 671, 682, 688, 734, 752, 773, 779, 809, 825, 828, 854], "ζ = 1/2*": [21, 51, 69, 75, 81, 90, 94, 101, 109, 112, 115, 118, 127, 133, 134, 137, 148, 156, 163, 164, 169, 173, 174, 187, 199, 206, 223, 226, 239, 241, 247, 253, 253, 261, 276, 281, 294, 301, 301, 308, 318, 337, 367, 380, 457, 463, 475, 488, 488, 499, 499, 503, 517, 565, 575, 576, 621, 642, 648, 653, 659, 681, 683, 700, 736, 740, 775, 784, 807, 821, 822, 850], "ζ = 1": [21, 55, 58, 61, 80, 83, 99, 105, 112, 112, 116, 128, 133, 134, 137, 139, 148, 156, 162, 171, 171, 172, 173, 196, 197, 210, 215, 217, 241, 246, 253, 253, 254, 266, 275, 281, 292, 295, 300, 304, 315, 326, 363, 382, 469, 470, 478, 485, 489, 490, 492, 500, 516, 565, 575, 575, 622, 637, 650, 654, 659, 682, 686, 734, 739, 746, 756, 783, 808, 808, 813, 849]}, "(0, 0, ζ)": {"ζ = 0": [0, 0, 0, 75, 81, 88, 91, 97, 116, 117, 122, 132, 133, 134, 135, 139, 143, 157, 160, 180, 182, 183, 184, 193, 197, 199, 201, 221, 236, 245, 248, 263, 267, 267, 275, 285, 287, 288, 298, 309, 312, 337, 364, 382, 455, 462, 482, 483, 484, 496, 500, 513, 515, 558, 576, 613, 623, 637, 649, 652, 652, 671, 688, 734, 749, 752, 753, 774, 809, 812, 825, 828], "ζ = 1/4*": [44, 45, 85, 89, 97, 98, 103, 108, 113, 115, 117, 126, 126, 133, 139, 140, 146, 151, 164, 173, 177, 183, 185, 193, 196, 200, 220, 224, 243, 246, 246, 255, 256, 271, 274, 280, 281, 292, 295, 312, 322, 325, 360, 368, 456, 459, 474, 484, 491, 494, 499, 501, 531, 556, 585, 618, 619, 635, 646, 650, 655, 668, 702, 736, 748, 752, 754, 772, 809, 814, 818, 828], "ζ = 1/2": [80, 80, 81, 81, 99, 99, 105, 105, 118, 118, 125, 125, 133, 133, 152, 152, 156, 156, 159, 159, 184, 184, 195, 195, 208, 208, 217, 217, 230, 230, 247, 247, 259, 259, 280, 280, 288, 288, 303, 303, 336, 336, 346, 346, 458, 458, 471, 471, 494, 494, 502, 502, 545, 545, 603, 603, 629, 629, 647, 647, 661, 661, 726, 726, 750, 750, 764, 764, 811, 811, 821, 821]}}, "density_of_states": {"bin_width_cm-1": 50, "percent_of_modes": [1, 8, 14, 11, 10, 9, 6, 2, 0, 9, 4, 3, 5, 5, 4, 3, 6, 0]}, "mean_frequency_cm-1": 365, "mean_frequency_by_element_cm-1": {"Sr": 135, "Ga": 253, "O": 461}, "debye_temperature_of_the_mean_frequency_K": 700, "widest_gap_cm-1": 63, "branch_groups": [{"branches": 44, "range_cm-1": [0, 382], "kinetic_energy_percent": {"Ga": 46, "O": 41, "Sr": 14}}, {"branches": 10, "range_cm-1": [445, 565], "kinetic_energy_percent": {"O": 77, "Ga": 23}}, {"branches": 14, "range_cm-1": [574, 786], "kinetic_energy_percent": {"O": 91}}, {"branches": 4, "range_cm-1": [806, 854], "kinetic_energy_percent": {"O": 93}}], "zero_point_energy_meV_per_atom": 67.8, "vibrational_free_energy_meV_per_atom": {"50 K": 68, "100 K": 66, "200 K": 55, "298 K": 38, "600 K": -52, "1000 K": -227}, "vibrational_entropy_J_per_K_mol_atoms": {"50 K": 1.6, "100 K": 5.8, "200 K": 14.0, "298 K": 20.8, "600 K": 35.6, "1000 K": 47.6}, "isochoric_heat_capacity_J_per_K_mol_atoms": {"50 K": 3.5, "100 K": 8.7, "200 K": 15.1, "298 K": 18.8, "600 K": 22.9, "1000 K": 24.2}, "isochoric_specific_heat_at_298_K_J_per_g_K": 0.471, "mean_on_site_force_constant_N_per_m": {"Sr": 115, "Ga": 381, "O": 253}, "rms_displacement_along_one_axis_at_298_K_Å": {"Sr": 0.092, "Ga": 0.079, "O": 0.1}, "rms_displacement_along_one_axis_at_0_K_Å": {"Sr": 0.042, "Ga": 0.038, "O": 0.059}, "rms_displacement_by_axis_at_298_K_Å": {"Sr": {"a": 0.102, "b": 0.089, "c": 0.088}, "Ga": {"a": 0.083, "b": 0.079, "c": 0.076}, "O": {"a": 0.109, "b": 0.098, "c": 0.096}}}, "structure": {"cell": {"a": 13.488, "b": 9.215, "c": 5.713, "beta": 105.82}, "sites": [["Sr", "4e", 0, 0.1867, 0.25], ["Ga", "8f", 0.1195, 0.4396, 0.7596], ["Ga", "8f", 0.1684, 0.0881, 0.797], ["O", "4e", 0, 0.4651, 0.25], ["O", "8f", 0.1162, 0.0455, 0.0528], ["O", "8f", 0.1205, 0.2576, 0.6466], ["O", "8f", 0.1887, 0.4375, 0.0947]], "relaxed_in": "r²SCAN", "starting_structure": "a measured one from the Crystallography Open Database"}, "ground_state": {"method": "r²SCAN", "program": "dft", "energy_above_hull_meV_per_atom": 4, "magnetic_order": "none"}, "notes_on_the_results": {"notes": ["The zone's boundary is listed only where a wave doubles the cell. The softest mode there has 48% of its kinetic energy on Ga, 28% on Sr and 24% on O, and moves the atoms mostly along a."]}, "run_times": {"this_property": ["r²SCAN single point, 168 runs: from 8 s (24 atoms, 64 k-points) to 38 s (48 atoms, 32 k-points) on 16 vCPUs (AMD EPYC), summing to 65 min.", "r²SCAN DFPT permittivity and Born charges with their ground state (24 atoms, 32 k-points, further k-points of its own for the field's response): 24 s on 16 vCPUs (AMD EPYC).", "phonopy, phonon spectrum and thermal properties from given force constants (24 atoms): 16 s on 4 vCPUs (Intel Xeon).", "phonopy, phonon density of states from given force constants (24 atoms): 4 s on 4 vCPUs (AMD EPYC).", "phonopy, phonon dispersion from given force constants (24 atoms): 2 s on 4 vCPUs (AMD EPYC).", "Together these used 17 vCPU-hours."]}}